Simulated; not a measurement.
{"formula": "Ga7AlP8", "space_group": "F-43m", "property": "point defect", "of": {"defect": "P on Al's site"}, "method": {"name": "HSE06 supercell at one k-point, with the atoms held where r²SCAN left them after a search in PBEsol, and corrected for its size", "program": "VASP 6.6.1, with our DFT code for the band gap and the permittivities, and pydefect 0.10.1 for the correction", "known_error": "This sort of defect wasn't checked systematically, but donors' levels deeper than 0.1 eV were 0.3 eV from measured ones on average, and anion vacancies' 0.5 eV."}, "notes": ["Only the nearest neighbours are listed, so longer bonds may be left out.", "The remaining notes are on the crystal's structure and ground state.", "The gap in r²SCAN is typically 20 to 30% too narrow, by our tests."], "values": {"host_band_gap_eV": 2.27, "stable_charges": [2, 1, 0, -1], "transition_levels": [{"charges": "+2/+1", "above_valence_band_eV": 1.13, "below_conduction_band_eV": 1.14}, {"charges": "+1/0", "above_valence_band_eV": 1.41, "below_conduction_band_eV": 0.86}, {"charges": "0/-1", "above_valence_band_eV": 2.0, "below_conduction_band_eV": 0.26}]}, "structure": {"cell": {"a": 10.912}, "sites": [["Ga", "4a", 0, 0, 0], ["Ga", "24g", 0.0001, 0.25, 0.25], ["Al", "4b", 0.5, 0.5, 0.5], ["P", "16e", 0.375, 0.375, 0.375], ["P", "16e", 0.875, 0.875, 0.875]], "relaxed_in": "r²SCAN", "starting_structure": "an ordered model of a disordered alloy, made by putting other elements into a structure from the Materials Project or the Crystallography Open Database and relaxing it with the learned potential PET-OMat"}, "ground_state": {"method": "r²SCAN", "program": "our DFT code", "energy_above_hull_meV_per_atom": 2, "magnetic_order": "none"}, "notes_on_the_results": {"notes": ["Charges from +2 to −2 were calculated, in a supercell of 64 atoms whose images lie 10.9 Å apart. There, at one mean-value k-point, away from Γ, VASP relaxed 18 defect structures with PBEsol, and then, with r²SCAN, the best at each charge that the defect held. A relaxation stops, often at its first step in the second functional, once it is predicted to gain under 4 meV more in the first or 8 meV in the second, and that gain is counted. One that runs out of steps may have up to 50 meV left. The size correction (after Kumagai and Oba) uses a static permittivity of 11.2.", "VASP then ran HSE06 on five of the defect's structures and on the perfect cell, with the atoms held. Those are the states that were stable in r²SCAN or might become so, and the hybrid hasn't tested any other charge. The valence-band top is the perfect cell's highest level, moved by r²SCAN's step from its k-point to the true top, and the gap of 2.3 eV is HSE06's by our DFT code.", "As the Fermi level rises through the gap, the defect's charge goes from +2 to +1, then 0, then −1. (+2/+1) lies 1.13 eV above the valence-band top and 1.14 eV below the conduction-band bottom. (+1/0) lies 1.41 eV above the valence-band top and 0.86 eV below the conduction-band bottom. (0/−1) lies 2.00 eV above the valence-band top and 0.26 eV below the conduction-band bottom.", "Counting from the valence-band top, the study from r²SCAN's energies, in the same gap, has (+2/+1) at 1.01 eV; (+1/0) at 1.34 eV; (0/−1) at 1.97 eV.", "At a charge of +2, it has 4 P at 2.25 Å, where Al had 4 P at 2.36 Å. At a charge of +1, with one unpaired electron and 74% of the atoms' spin on four P, it has 4 P at 2.27 to 2.32 Å, where Al had 4 P at 2.36 Å. At a charge of 0, it has 4 P at 2.32 to 2.41 Å, where Al had 4 P at 2.36 Å. At a charge of −1, with one unpaired electron and 73% of the atoms' spin on three P, it has 3 P at 2.23 to 2.28 Å, where Al had 4 P at 2.36 Å, and lies 1.1 Å off the site."]}, "run_times": {"this_property": ["Our DFT code, r²SCAN single point (16 atoms, 3×3×3 k-mesh): 6 s on 4 vCPUs (AMD EPYC).", "Our DFT code, HSE06 single point with band energies (16 atoms, 3×3×3 k-mesh, bands at 2 k-points): 29 s on 16 vCPUs (AMD EPYC).", "Our DFT code, r²SCAN single point with band energies (16 atoms, 4×4×4 k-mesh, bands at 4 k-points): 12 s on 4 vCPUs (AMD EPYC).", "Our DFT code, r²SCAN DFPT Γ-point phonons, permittivity and Born charges with their ground state (16 atoms, 4×4×4 k-mesh, 4×4×4 k-mesh for the density and further k-points of its own for the field's response): 49 s on 16 vCPUs (AMD EPYC).", "pydefect, finite-size charge corrections, 21 runs: 2 to 3 s each on 4 vCPUs, summing to 43 s.", "Its runs, timed or not, include those on the perfect crystal, and the semilocal search for the defect's structures."]}}